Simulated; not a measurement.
{"formula": "AgMg2GaTe4", "space_group": "I-42m", "property": "surface energy and band edges", "of": {"face": "(0 0 1)", "termination": "half a plane of Mg, with 2 Te at 1.60 Å beneath it as cut"}, "method": {"name": "r²SCAN+rVV10 on a slab, with HSE06 for the band edges that are marked so", "program": "dft", "known_error": "In our tests on ten faces, ionisation energies were on average 0.4 eV off in HSE06 and 0.8 in r²SCAN, and up to 1.1 and 1.7 too low (MgO), and seven faces' affinities 0.3 and 0.4 eV off on average, and up to 0.9 and 1.2; the surface energy is untested."}, "notes": ["The band edges are the crystal's own, and leave out the face's states in the gap.", "The cut leaves half of one plane on each side, and a face that ends in a whole plane can have very different values.", "The cut breaks 9.8 Mg–Te (2.78 Å) bonds per nm², for the two new faces together.", "The slab is bare and stoichiometric. A learned potential (PET-OMat) chose its cut and starting positions, from which r²SCAN+rVV10 relaxed it, with its middle held. A reconstruction may have been missed.", "The remaining notes are on the crystal's structure and ground state.", "r²SCAN+rVV10 puts Cu's and Ag's filled d levels too high, so such a compound's gap is typically 0.6 to 1.1 eV too narrow, and can close.", "With spin–orbit coupling a gap in r²SCAN+rVV10 is usually too narrow, so it needn't be nearer the real one than the gap without."], "caution": "Some of these results are doubtful; see the notes after them.", "values": {"surface_energy_J_per_m2": 0.53, "ionisation_energy_eV": 6.35, "electron_affinity_eV": 4.6, "ionisation_energy_hse06_eV": 6.65, "electron_affinity_hse06_eV": 4.47, "gap_at_face_eV": 1.37, "filled_surface_states_above_valence_top_eV": 0.37, "tensile_surface_stress_averaged_over_directions_N_per_m": 0.2, "outer_atoms_move_out_from_slab_middle_A": {"Mg": -2.45}}, "structure": {"cell": {"a": 6.403, "c": 12.398}, "sites": [["Ag", "2a", 0, 0, 0], ["Mg", "4d", 0, 0.5, 0.25], ["Ga", "2b", 0, 0, 0.5], ["Te", "8i", 0.2383, 0.2383, 0.3792]], "relaxed_in": "r²SCAN+rVV10", "starting_structure": "a calculated one from the Alexandria database", "slab": {"atoms": 32, "thickness_A": 24.8, "surface_cell": {"a": 6.4, "b": 6.4, "gamma": 90.0}}}, "ground_state": {"method": "r²SCAN+rVV10", "program": "dft", "energy_above_hull_meV_per_atom": 15, "magnetic_order": "none"}, "notes_on_the_results": {"notes": ["Relaxing moves Mg atoms by up to 2.4 Å, so the values are of a face that has rearranged, and may no longer end as it was cut.", "The values leave out spin–orbit coupling, which takes the crystal's gap from 1.75 to 1.55 eV, and can move both band edges."]}, "run_times": {"this_property": ["The learned potential PET-OMat, first guess at the structure, which DFT may not use (8 atoms): 7 s on 4 vCPUs (Intel Xeon).", "The learned potential PET-OMat, screening and relaxations of candidate slabs, 3 runs (at most 128 atoms): from 52 s (1 face) to 5.4 min (13 faces) on 16 vCPUs (AMD EPYC), summing to 7.5 min.", "r²SCAN+rVV10 single point, 7 runs (cell with vacuum): from 14 s (24 atoms, 9 k-points) to 90 s (64 atoms, 8 k-points) on 16 vCPUs (AMD EPYC), summing to 3.6 min.", "r²SCAN+rVV10 single point, 6 runs: from 8 s (8 atoms, 54 k-points) to 6.2 min (48 atoms, 8 k-points, cell with vacuum) on 4 vCPUs, summing to 8.2 min.", "r²SCAN+rVV10 relaxation in a fixed cell, 5 runs (cell with vacuum): from 21 s (24 atoms, 9 k-points, 5 steps) to 99 s (48 atoms, 6 k-points, 5 steps) on 16 vCPUs, summing to 4.6 min.", "r²SCAN+rVV10 relaxation in a fixed cell (24 atoms, 9 k-points, cell with vacuum, 5 steps): 35 s on 4 vCPUs (AMD EPYC 9R45).", "r²SCAN+rVV10 single point with band energies, 3 runs (cell with vacuum): from 42 s (32 atoms, 16 k-points, bands at 16 k-points) to 2.5 min (64 atoms, 8 k-points, bands at 14 k-points) on 16 vCPUs (AMD EPYC), summing to 4.4 min.", "r²SCAN+rVV10 single point with band energies, 2 runs (8 atoms, bands at 1 k-point): 8 s (32 k-points) and 10 s (75 k-points) on 4 vCPUs (AMD EPYC).", "HSE06 single point with band energies (8 atoms, 75 k-points, bands at 2 k-points): 39 s on 16 vCPUs (AMD EPYC).", "HSE06 single point, 2 runs (24 atoms, 4 k-points, cell with vacuum): 7.1 to 7.2 min each on 16 vCPUs (AMD EPYC).", "HSE06 single point (48 atoms, 2 k-points, cell with vacuum): 84 min on 32 vCPUs (Intel Xeon).", "Together these used 55 vCPU-hours.", "These runs were for 3 cuts of its faces together."]}}